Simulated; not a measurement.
{"property": "how strain changes a point defect's energies", "host": "B2 NiAl", "formula": "NiAl", "defect": "Sn on a site of Ni", "symbol": "Sn_Ni", "method": "Plane-wave PAW DFT, in a supercell of 128 sites with 6×6×6 k-points, Methfessel–Paxton smearing of 0.2 eV and the defect's own symmetry, at 0 K and without vibrations, dispersion or spin–orbit coupling. It started on that site and was rattled and relaxed, and no other site was searched. PBEsol relaxed the atoms to 0.005 eV/Å without strain, and to 0.01 at each strain of the series. r²SCAN and RPBE each moved the atoms again, without strain. Each method has its own lattice and elastic constants, and its cutoff's middle is 390 eV in PBEsol, 570 eV in r²SCAN and 390 eV in RPBE. Each relaxed cell was searched for lower electronic states of that symmetry. A strained one starts from the unstrained structure and magnetic order, so another form may come lower under strain. Dipoles come from the stress less the perfect supercell's, averaged over the defect's own symmetry.", "known_error": "On about 4×4×4 k-points the main method (PBEsol, or RPBE in Fe, Co and Ni) missed 63 measured volumes of solutes and vacancies in elemental metals by just over 25% of their mean size on average, with every clear sign right, which narrowly fails a mark that was set beforehand. It was worst in iron and for both vacancies that were checked, whose contractions came out about twice the measured ones. No compound was checked. The series' departures from straight lines depend on the k-mesh, and are unsure.", "definitions": "Strain and stress are positive in tension. The conventional cell's a lies along x and its b in the plane of x and y, and tensors are listed as xx, yy, zz, yz, xz and xy. The elastic dipole is minus the formation energy's slope in the strain, with the atoms' chemical potentials fixed. The relaxation volume is that energy's slope in the pressure, where 1 Å³ is 6.24 meV/GPa. It's the crystal's change of volume at a fixed number of sites. An atom's listed neighbours are only its nearest, and may leave out bonds that are over about a tenth longer. Under biaxial strain the crystal is a film on the named plane with a free face, and under uniaxial stress a bar along the named direction with free sides, both by linear elasticity.", "notes": [], "host_crystal": {"space_group": "Pm-3m", "a_b_c_Å": {"PBEsol": [2.862, 2.862, 2.862], "r²SCAN": [2.864, 2.864, 2.864], "RPBE": [2.916, 2.916, 2.916]}, "volume_per_atom_Å3": {"PBEsol": 11.72, "r²SCAN": 11.74, "RPBE": 12.4}, "bulk_modulus_GPa": {"PBEsol": 173, "r²SCAN": 176, "RPBE": 149}, "elastic_constants_in_PBEsol_GPa": {"C11": 225, "C12": 147, "C44": 128}}, "structure_in_PBEsol": {"point_group_within_0.04_Å": "m-3m", "in_words": "One Sn has 8 Al at 2.68 Å and 6 Ni at 2.83 Å, and lies on a site of Ni, which in the perfect crystal has 8 neighbours at a mean 2.48 Å.", "nearest_atoms_Å": ["Sn 0.00 0.00 0.00", "Al 1.55 1.55 1.55", "Al -1.55 1.55 1.55", "Al 1.55 1.55 -1.55", "Al -1.55 1.55 -1.55", "Al -1.55 -1.55 1.55", "Al 1.55 -1.55 1.55", "Al -1.55 -1.55 -1.55", "Al 1.55 -1.55 -1.55", "Ni 0.00 0.00 2.83", "Ni 2.83 0.00 0.00", "Ni -2.83 0.00 0.00", "Ni 0.00 0.00 -2.83", "Ni 0.00 2.83 0.00", "Ni 0.00 -2.83 0.00"]}, "Bader_charges_and_volumes_in_PBEsol": "Sn -1.07 e and 21.4 Å³; the perfect host's Al +1.74 e and 6.2 Å³; the perfect host's Ni -1.74 e and 17.2 Å³", "elastic_dipole_eV": {"PBEsol": [16.0, 16.0, 16.0, 0.0, 0.0, 0.0], "r²SCAN": [16.3, 16.3, 16.3, 0.0, 0.0, 0.0], "RPBE": [14.8, 14.8, 14.8, 0.0, 0.0, 0.0]}, "relaxation_volume_Å3": {"PBEsol": 14.8, "r²SCAN": 14.9, "RPBE": 15.9}, "slopes_of_the_formation_energy": {"meV_per_%_of_biaxial_strain": {"(0 0 1)": {"PBEsol": -111, "r²SCAN": -118, "RPBE": -102}}, "meV_per_%_of_strain_under_uniaxial_stress": {"[1 0 0]": {"PBEsol": -34, "r²SCAN": -36, "RPBE": -31}}}, "agreement_of_the_methods": "Each of the defect's volumes and slopes has 3 methods. Of the 3 that aren't close to zero, they agree on every sign, and their range is a median 13% of the largest size.", "series_in_PBEsol": {"hydrostatic_pressure": {"volume_change_%": [-1.5, 0.0, 1.5], "pressure_GPa": [2.68, 0.0, -2.5], "defect": {"change_in_formation_energy_meV": [244, 0, -237], "mean_distance_from_Sn_to_its_8_nearest_Al_Å": [2.666, 2.681, 2.697]}}, "biaxial_strain_on_(0 0 1)": {"strain_%": [-2.0, -1.0, 0.0, 1.0, 2.0], "stress_GPa": [-3.42, -1.75, 0.0, 1.86, 3.87], "volume_change_per_unit_strain": 0.69, "defect": {"change_in_formation_energy_meV": [215, 107, 0, -118, -236], "mean_distance_from_Sn_to_its_8_nearest_Al_Å": [2.668, 2.674, 2.681, 2.689, 2.698]}}, "uniaxial_stress_along_[1 0 0]": {"strain_%": [-1.0, 0.0, 1.0], "stress_GPa": [-1.16, 0.0, 1.02], "volume_change_per_unit_strain": 0.21, "defect": {"change_in_formation_energy_meV": [30, 0, -36], "mean_distance_from_Sn_to_its_8_nearest_Al_Å": [2.679, 2.681, 2.684]}}}, "run_times": ["PBEsol relaxation, in the DFT code (128 atoms): 40 s on 32 vCPUs (AMD EPYC).", "PBEsol relaxation and search for lower states of the perfect supercell, in the DFT code (128 atoms): 56 s on 32 vCPUs (AMD EPYC).", "PBEsol relaxation and search for lower states, in the DFT code (128 atoms): 69 s on 32 vCPUs (AMD EPYC).", "PBEsol relaxations and searches for lower states under strain of the perfect supercell, in the DFT code, 3 runs (128 atoms): 116 to 393 s each on 32 vCPUs (AMD EPYC).", "PBEsol relaxations and searches for lower states under strain, in the DFT code, 3 runs (128 atoms): 145 to 666 s each on 32 vCPUs (AMD EPYC, Intel Xeon).", "r²SCAN relaxation and search for lower states of the perfect supercell, in the DFT code (128 atoms): 123 s on 32 vCPUs (AMD EPYC).", "r²SCAN relaxation and search for lower states, in the DFT code (128 atoms): 284 s on 32 vCPUs (AMD EPYC).", "RPBE relaxation and search for lower states of the perfect supercell, in the DFT code (128 atoms): 76 s on 32 vCPUs (AMD EPYC).", "RPBE relaxation and search for lower states, in the DFT code (128 atoms): 101 s on 32 vCPUs (AMD EPYC)."]}